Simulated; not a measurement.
{"material": "amorphous LaNbO₄ on Si", "family": "amorphous insulators on silicon, germanium and other cubic channels", "design": {"channel": "Si", "host": "Nb", "guest": "La", "share": 0.5, "nitrogen": 0}, "what": "one periodic stack of amorphous LaNbO₄ and Si(001), with two interfaces", "formula": "La18Nb18O88Si88", "method": "A stack is periodic, with two abrupt interfaces on Si(001), and has no native oxide, interlayer, hydrogen or fixed charge. The insulator has just enough extra anions to take the electrons of the faces' cut bonds. The insulator was melted and quenched between the faces by the learned potential PET-MAD, with every mass set to 25 u, under restraints that keep the channel whole, its back bonds free of anions, the anions apart and the film unpolarised. Then r²SCAN relaxed it for up to about eight steps at one k-point, with the channel's inner planes held, and lined up the two sides by the potentials at their atoms. The insulator's edges are medians over 6 cells of the glass alone, which PET-MAD quenched and r²SCAN relaxed. They are from PBE0 with 1/ε∞ of exact exchange, in one snapshot of PET-MAD's zero-point and 300 K vibrations. The channel's edges are HSE06's at r²SCAN's lattice, with the valence edge raised as spin–orbit coupling raises r²SCAN's. The code is our DFT code, but for the channel's lattice and spin–orbit shift and the glass's ε∞, which are VASP's.", "check_against_measurements": {"summary": "This method failed its check, against internal photoemission from one group on 12 channels and photoemission from seven groups on silicon. Between channels, a change in the insulator's conduction edge over the channel's valence edge was 0.68 eV off (root mean square), where 0.5 was allowed and predicting no change gives 0.70. A change of insulator was 0.69 eV off for electrons, against 0.64, and 0.87 for holes, against 0.92. Without silica, both were about twice as far off as predicting no change. Against internal photoemission, the conduction edges of insulators other than silica lay 0.5 eV too low on silicon, on average, and 0.5 eV too high on germanium. Barriers for holes were 0.7 eV too high on average, and Al₂O₃'s and HfO₂'s on silicon 0.9 to 2.3 eV too high. Nine of the alloy channels weren't compared, SiGe among them. The channel's gap, which the barrier for electrons subtracts, is unchecked, as are the density, the permittivity and the bonds.", "properties": {}}, "caveats": ["The potential feels no long-range field, and it sets where the ions near the interface end up, and so the interface's dipole. Melting eight pairs again in r²SCAN moved their mean barriers by up to 0.7 eV, and the standard errors leave that out.", "A stack has a gap if r²SCAN gives it over 0.3 eV at its one k-point. The others are averaged in, and the mean is unsound if they are the majority.", "By our own rule, a cell is partly crystallised if its cations' strongest Bragg peak is over half a perfect crystal's. Glassy ones have 0.15 to 0.4 of it, and some lie between.", "The hybrid's gaps of these glasses can miss those of real films by about 2 eV either way. Silica's is 9.9 eV against a measured 8.9 (Afanas'ev and Stesmans, 2000)."], "against_photoemission": "This very pair wasn't compared. In the check's AlLaO₃ on Si, the insulator's conduction edge over the channel's valence edge is within 0.1 eV of one group's measured value, and the barrier for holes is 0.36 eV above what follows from that group's gap of the insulator. In the check's LaLuO₃ on Si, the insulator's conduction edge over the channel's valence edge is 0.12 eV below one group's measured value, and the barrier for holes is 0.21 eV above what follows from that group's gap of the insulator. In the check's LaScO₃ on Si, the insulator's conduction edge over the channel's valence edge is 0.18 eV below one group's measured value, and the barrier for holes is within 0.1 eV of what follows from that group's gap of the insulator. This design may miss by another amount.", "this_stack": {"electron_barrier_ev": 0.959, "hole_barrier_ev": 3.289, "r2scan_gap_at_one_k_point_ev": 0.939}, "mean_of_all_stacks": {"electron_barrier_ev": 1.068, "hole_barrier_ev": 3.179, "percent_with_a_gap": 100.0}, "partly_crystallised": false, "strongest_bragg_peak_of_the_cations": 0.235, "mean_atom_of_the_channel_faces": {"bonds_to_insulator_anions": 2.0, "bonds_to_insulator_cations": 0.0, "bonds_along_the_face": 0.0, "share_with_under_four_bonds": 0.0}, "largest_force_left_ev_angstrom": 0.354, "quench_ps": 13.8, "structure_from_learned_potential": {"lattice_angstrom": [[10.88, 0.0, 0.0], [0.0, 10.88, 0.0], [0.0, 0.0, 33.309]], "sites_fractional": [["Si", 0.9805, 0.9811, 0.4148], ["Si", 0.2761, 0.2708, 0.4093], ["Si", 0.02, 0.5147, 0.4084], ["Si", 0.2257, 0.7217, 0.409], ["Si", 0.509, 0.037, 0.4115], ["Si", 0.7272, 0.2327, 0.4123], ["Si", 0.4747, 0.4852, 0.4107], ["Si", 0.7663, 0.7794, 0.4109], ["Si", 0.1274, 0.3735, 0.3685], ["Si", 0.376, 0.1322, 0.3663], ["Si", 0.1234, 0.8767, 0.3712], ["Si", 0.3708, 0.6225, 0.3674], ["Si", 0.623, 0.3772, 0.3702], ["Si", 0.8734, 0.1245, 0.3719], ["Si", 0.6186, 0.8828, 0.3711], ["Si", 0.8715, 0.6272, 0.37], ["Si", 0.9985, 0.2476, 0.3288], ["Si", 0.2488, 0.9995, 0.3284], ["Si", 0.9998, 0.7518, 0.3282], ["Si", 0.2489, 0.4978, 0.3261], ["Si", 0.5032, 0.254, 0.3263], ["Si", 0.7492, 0.0016, 0.3284], ["Si", 0.4999, 0.7513, 0.3285], ["Si", 0.749, 0.5007, 0.3283], ["Si", 0.125, 0.125, 0.2858], ["Si", 0.375, 0.375, 0.2858], ["Si", 0.125, 0.625, 0.2858], ["Si", 0.375, 0.875, 0.2858], ["Si", 0.625, 0.125, 0.2858], ["Si", 0.875, 0.375, 0.2858], ["Si", 0.625, 0.625, 0.2858], ["Si", 0.875, 0.875, 0.2858], ["Si", 0.0, 0.0, 0.245], ["Si", 0.25, 0.25, 0.245], ["Si", 0.0, 0.5, 0.245], ["Si", 0.25, 0.75, 0.245], ["Si", 0.5, 0.0, 0.245], ["Si", 0.75, 0.25, 0.245], ["Si", 0.5, 0.5, 0.245], ["Si", 0.75, 0.75, 0.245], ["Si", 0.125, 0.375, 0.2041], ["Si", 0.375, 0.125, 0.2041], ["Si", 0.125, 0.875, 0.2041], ["Si", 0.375, 0.625, 0.2041], ["Si", 0.625, 0.375, 0.2041], ["Si", 0.875, 0.125, 0.2041], ["Si", 0.625, 0.875, 0.2041], ["Si", 0.875, 0.625, 0.2041], ["Si", 0.0, 0.25, 0.1633], ["Si", 0.25, 0.0, 0.1633], ["Si", 0.0, 0.75, 0.1633], ["Si", 0.25, 0.5, 0.1633], ["Si", 0.5, 0.25, 0.1633], ["Si", 0.75, 0.0, 0.1633], ["Si", 0.5, 0.75, 0.1633], ["Si", 0.75, 0.5, 0.1633], ["Si", 0.125, 0.125, 0.1225], ["Si", 0.375, 0.375, 0.1225], ["Si", 0.125, 0.625, 0.1225], ["Si", 0.375, 0.875, 0.1225], ["Si", 0.625, 0.125, 0.1225], ["Si", 0.875, 0.375, 0.1225], ["Si", 0.625, 0.625, 0.1225], ["Si", 0.875, 0.875, 0.1225], ["Si", 0.0028, 0.9951, 0.0813], ["Si", 0.2515, 0.2474, 0.0811], ["Si", 0.9984, 0.5, 0.0816], ["Si", 0.2484, 0.7529, 0.0828], ["Si", 0.5002, 0.9987, 0.0808], ["Si", 0.7478, 0.2507, 0.0824], ["Si", 0.5024, 0.4983, 0.0814], ["Si", 0.7548, 0.745, 0.0793], ["Si", 0.1186, 0.3673, 0.0427], ["Si", 0.3704, 0.1202, 0.0387], ["Si", 0.1267, 0.8707, 0.0387], ["Si", 0.3701, 0.6232, 0.044], ["Si", 0.626, 0.3744, 0.039], ["Si", 0.8714, 0.1197, 0.0442], ["Si", 0.6273, 0.8703, 0.0399], ["Si", 0.8827, 0.6223, 0.036], ["Si", 0.9812, 0.2509, 0.0026], ["Si", 0.2669, 0.9768, 0.9961], ["Si", 0.0378, 0.7204, 0.9954], ["Si", 0.2319, 0.5063, 0.0053], ["Si", 0.5192, 0.2217, 0.0004], ["Si", 0.7355, 0.0159, 0.0009], ["Si", 0.4735, 0.7672, 0.0038], ["Si", 0.7827, 0.4681, 0.9976], ["Nb", 0.293, 0.0904, 0.4959], ["O", 0.2683, 0.0683, 0.6335], ["O", 0.0736, 0.7219, 0.8334], ["O", 0.0284, 0.4203, 0.7622], ["Nb", 0.2543, 0.5854, 0.5876], ["O", 0.2963, 0.0356, 0.7211], ["O", 0.5928, 0.7116, 0.7615], ["O", 0.2242, 0.2493, 0.8555], ["O", 0.4738, 0.1726, 0.8676], ["O", 0.185, 0.8793, 0.7681], ["O", 0.4104, 0.9729, 0.8218], ["La", 0.5692, 0.3575, 0.6684], ["O", 0.0009, 0.018, 0.793], ["O", 0.9495, 0.5104, 0.9056], ["Nb", 0.3531, 0.2883, 0.7435], ["O", 0.1354, 0.4841, 0.8367], ["La", 0.7571, 0.5158, 0.4679], ["O", 0.8879, 0.165, 0.545], ["La", 0.2569, 0.2285, 0.5846], ["O", 0.5125, 0.7099, 0.9589], ["O", 0.2841, 0.7593, 0.4516], ["O", 0.499, 0.9627, 0.6723], ["O", 0.8216, 0.5737, 0.7659], ["La", 0.427, 0.3845, 0.8495], ["O", 0.0196, 0.1011, 0.7173], ["La", 0.9896, 0.987, 0.9321], ["O", 0.4547, 0.22, 0.6343], ["O", 0.9486, 0.6579, 0.5052], ["O", 0.9281, 0.5698, 0.5966], ["O", 0.2692, 0.9291, 0.5104], ["Nb", 0.8057, 0.4232, 0.8983], ["O", 0.7833, 0.6793, 0.6801], ["La", 0.8047, 0.0572, 0.7651], ["O", 0.6659, 0.4844, 0.6193], ["O", 0.2042, 0.1942, 0.7742], ["Nb", 0.3054, 0.5851, 0.6776], ["O", 0.4388, 0.9978, 0.453], ["O", 0.1054, 0.4165, 0.5313], ["O", 0.7014, 0.7329, 0.4518], ["Nb", 0.135, 0.3249, 0.8157], ["O", 0.8788, 0.8715, 0.4242], ["O", 0.5281, 0.7923, 0.5398], ["O", 0.666, 0.5799, 0.5297], ["La", 0.9886, 0.2562, 0.489], ["O", 0.3575, 0.5281, 0.8949], ["O", 0.3589, 0.6636, 0.7952], ["Nb", 0.871, 0.4047, 0.7861], ["O", 0.0083, 0.7199, 0.7275], ["O", 0.7331, 0.4974, 0.952], ["O", 0.8821, 0.3587, 0.9898], ["Nb", 0.8068, 0.5589, 0.6365], ["O", 0.1744, 0.5071, 0.7002], ["La", 0.1523, 0.6095, 0.8959], ["O", 0.6278, 0.119, 0.9913], ["O", 0.0128, 0.9415, 0.5677], ["Nb", 0.5316, 0.0947, 0.8141], ["O", 0.2867, 0.4108, 0.7833], ["Nb", 0.1384, 0.041, 0.7518], ["O", 0.8158, 0.0362, 0.6228], ["La", 0.4847, 0.7793, 0.4705], ["O", 0.618, 0.3922, 0.8912], ["O", 0.2331, 0.1997, 0.4501], ["O", 0.3084, 0.4363, 0.9719], ["O", 0.8499, 0.8154, 0.7883], ["Nb", 0.0004, 0.8776, 0.8325], ["O", 0.0128, 0.7822, 0.9523], ["Nb", 0.4693, 0.7931, 0.9078], ["O", 0.7793, 0.2906, 0.4532], ["O", 0.4215, 0.4956, 0.6518], ["O", 0.5037, 0.957, 0.9108], ["O", 0.967, 0.2839, 0.8204], ["La", 0.4982, 0.4794, 0.9457], ["O", 0.6217, 0.1296, 0.4234], ["La", 0.1521, 0.617, 0.7733], ["O", 0.57, 0.7212, 0.8708], ["O", 0.8337, 0.2628, 0.9065], ["O", 0.1164, 0.6241, 0.4208], ["O", 0.4831, 0.2094, 0.7131], ["O", 0.7957, 0.8964, 0.7154], ["O", 0.0998, 0.9681, 0.8683], ["O", 0.139, 0.6098, 0.9833], ["O", 0.2583, 0.2668, 0.6969], ["La", 0.7, 0.8911, 0.652], ["O", 0.8077, 0.4677, 0.8389], ["La", 0.4116, 0.8775, 0.7541], ["O", 0.3751, 0.3772, 0.4231], ["O", 0.4944, 0.2602, 0.954], ["La", 0.2996, 0.0439, 0.8843], ["O", 0.4603, 0.2376, 0.7907], ["O", 0.9684, 0.4491, 0.448], ["O", 0.1455, 0.6615, 0.5542], ["La", 0.0529, 0.3121, 0.6797], ["O", 0.4538, 0.4435, 0.7294], ["Nb", 0.4806, 0.5831, 0.7673], ["O", 0.7845, 0.9901, 0.9558], ["O", 0.5639, 0.5081, 0.8081], ["La", 0.0726, 0.8463, 0.5085], ["La", 0.6446, 0.1469, 0.9102], ["O", 0.2543, 0.6881, 0.6342], ["O", 0.4182, 0.5779, 0.5701], ["Nb", 0.9449, 0.0839, 0.5882], ["Nb", 0.3892, 0.0957, 0.6696], ["O", 0.8632, 0.4242, 0.5233], ["O", 0.7856, 0.2882, 0.7591], ["O", 0.0475, 0.1997, 0.6176], ["O", 0.6866, 0.7232, 0.6076], ["O", 0.0273, 0.0221, 0.4591], ["O", 0.026, 0.1687, 0.9661], ["O", 0.8756, 0.8642, 0.8677], ["O", 0.2208, 0.012, 0.9514], ["O", 0.8663, 0.434, 0.6685], ["O", 0.3068, 0.7973, 0.8948], ["O", 0.6908, 0.0945, 0.8352], ["Nb", 0.5811, 0.6584, 0.5669], ["Nb", 0.8483, 0.7349, 0.7342], ["O", 0.5864, 0.0145, 0.7661], ["O", 0.2042, 0.4405, 0.6101], ["O", 0.3942, 0.1608, 0.5319], ["O", 0.3749, 0.8715, 0.9893], ["Nb", 0.9827, 0.5304, 0.5404], ["La", 0.7267, 0.6745, 0.8263], ["O", 0.5282, 0.553, 0.45], ["O", 0.1563, 0.148, 0.5268], ["O", 0.3676, 0.6837, 0.7184]]}, "structure_after_r2scan": {"lattice_angstrom": [[10.88, 0.0, 0.0], [0.0, 10.88, 0.0], [0.0, 0.0, 33.309]], "sites_fractional": [["Si", 0.9833, 0.9698, 0.4118], ["Si", 0.2763, 0.2675, 0.4067], ["Si", 0.0198, 0.5109, 0.4061], ["Si", 0.2257, 0.7162, 0.4067], ["Si", 0.5102, 0.0308, 0.4086], ["Si", 0.7261, 0.227, 0.4103], ["Si", 0.4755, 0.4794, 0.4093], ["Si", 0.7645, 0.7731, 0.409], ["Si", 0.1277, 0.371, 0.367], ["Si", 0.3764, 0.1289, 0.3647], ["Si", 0.1251, 0.871, 0.369], ["Si", 0.373, 0.6182, 0.3666], ["Si", 0.6235, 0.3733, 0.3693], ["Si", 0.8759, 0.1207, 0.3717], ["Si", 0.6195, 0.8786, 0.3696], ["Si", 0.8706, 0.6235, 0.3687], ["Si", 0.9976, 0.2459, 0.328], ["Si", 0.2482, 0.9979, 0.3272], ["Si", 0.9985, 0.7488, 0.3271], ["Si", 0.2487, 0.4968, 0.3254], ["Si", 0.5026, 0.2528, 0.3255], ["Si", 0.7497, 0.0005, 0.3279], ["Si", 0.499, 0.7496, 0.3277], ["Si", 0.7477, 0.4985, 0.3275], ["Si", 0.125, 0.125, 0.2858], ["Si", 0.375, 0.375, 0.2858], ["Si", 0.125, 0.625, 0.2858], ["Si", 0.375, 0.875, 0.2858], ["Si", 0.625, 0.125, 0.2858], ["Si", 0.875, 0.375, 0.2858], ["Si", 0.625, 0.625, 0.2858], ["Si", 0.875, 0.875, 0.2858], ["Si", 0.0, 0.0, 0.245], ["Si", 0.25, 0.25, 0.245], ["Si", 0.0, 0.5, 0.245], ["Si", 0.25, 0.75, 0.245], ["Si", 0.5, 0.0, 0.245], ["Si", 0.75, 0.25, 0.245], ["Si", 0.5, 0.5, 0.245], ["Si", 0.75, 0.75, 0.245], ["Si", 0.125, 0.375, 0.2041], ["Si", 0.375, 0.125, 0.2041], ["Si", 0.125, 0.875, 0.2041], ["Si", 0.375, 0.625, 0.2041], ["Si", 0.625, 0.375, 0.2041], ["Si", 0.875, 0.125, 0.2041], ["Si", 0.625, 0.875, 0.2041], ["Si", 0.875, 0.625, 0.2041], ["Si", 0.0, 0.25, 0.1633], ["Si", 0.25, 0.0, 0.1633], ["Si", 0.0, 0.75, 0.1633], ["Si", 0.25, 0.5, 0.1633], ["Si", 0.5, 0.25, 0.1633], ["Si", 0.75, 0.0, 0.1633], ["Si", 0.5, 0.75, 0.1633], ["Si", 0.75, 0.5, 0.1633], ["Si", 0.125, 0.125, 0.1225], ["Si", 0.375, 0.375, 0.1225], ["Si", 0.125, 0.625, 0.1225], ["Si", 0.375, 0.875, 0.1225], ["Si", 0.625, 0.125, 0.1225], ["Si", 0.875, 0.375, 0.1225], ["Si", 0.625, 0.625, 0.1225], ["Si", 0.875, 0.875, 0.1225], ["Si", 0.0002, 0.9984, 0.0816], ["Si", 0.2498, 0.2495, 0.0808], ["Si", 0.9993, 0.5002, 0.0811], ["Si", 0.2495, 0.7512, 0.0817], ["Si", 0.499, 0.9992, 0.0807], ["Si", 0.7478, 0.2504, 0.0823], ["Si", 0.5004, 0.5001, 0.081], ["Si", 0.7505, 0.7482, 0.0798], ["Si", 0.1205, 0.37, 0.0404], ["Si", 0.3677, 0.1199, 0.039], ["Si", 0.1245, 0.8752, 0.04], ["Si", 0.3717, 0.6219, 0.0405], ["Si", 0.6241, 0.3748, 0.0396], ["Si", 0.8707, 0.1218, 0.0428], ["Si", 0.6244, 0.8727, 0.0387], ["Si", 0.877, 0.6253, 0.0376], ["Si", 0.979, 0.2562, 0.0014], ["Si", 0.2634, 0.977, 0.9961], ["Si", 0.0242, 0.7325, 0.998], ["Si", 0.2231, 0.515, 0.0009], ["Si", 0.5145, 0.2244, 0.0015], ["Si", 0.7299, 0.0204, 1.0], ["Si", 0.4733, 0.771, 0.0005], ["Si", 0.7801, 0.4711, 0.9991], ["Nb", 0.2965, 0.0746, 0.4896], ["O", 0.2613, 0.1199, 0.6373], ["O", 0.0578, 0.7403, 0.8299], ["O", 0.0258, 0.4446, 0.7725], ["Nb", 0.2659, 0.5563, 0.5944], ["O", 0.2982, 0.0902, 0.7269], ["O", 0.6187, 0.7325, 0.7603], ["O", 0.2274, 0.2592, 0.8579], ["O", 0.4671, 0.1816, 0.8669], ["O", 0.1821, 0.8919, 0.7532], ["O", 0.3888, 0.9915, 0.8179], ["La", 0.5759, 0.37, 0.6663], ["O", 0.993, 0.0265, 0.7902], ["O", 0.953, 0.4996, 0.9083], ["Nb", 0.3184, 0.2785, 0.7447], ["O", 0.1658, 0.4997, 0.8431], ["La", 0.7606, 0.507, 0.4673], ["O", 0.8746, 0.131, 0.5342], ["La", 0.235, 0.2255, 0.5723], ["O", 0.5137, 0.7169, 0.9554], ["O", 0.2812, 0.7544, 0.45], ["O", 0.4816, 0.9667, 0.675], ["O", 0.8124, 0.58, 0.7699], ["La", 0.431, 0.4021, 0.8483], ["O", 0.024, 0.1072, 0.7093], ["La", 0.9825, 0.9956, 0.9337], ["O", 0.5028, 0.2014, 0.6331], ["O", 0.9692, 0.6371, 0.505], ["O", 0.9247, 0.5614, 0.5946], ["O", 0.2821, 0.9159, 0.5088], ["Nb", 0.8041, 0.4245, 0.902], ["O", 0.7774, 0.6743, 0.6796], ["La", 0.7837, 0.0586, 0.7661], ["O", 0.6551, 0.4909, 0.6134], ["O", 0.1769, 0.2036, 0.7784], ["Nb", 0.3366, 0.5898, 0.6825], ["O", 0.4359, 0.9906, 0.4496], ["O", 0.1102, 0.3832, 0.5298], ["O", 0.7009, 0.7254, 0.4501], ["Nb", 0.1337, 0.3418, 0.8212], ["O", 0.8768, 0.8659, 0.4217], ["O", 0.5148, 0.7635, 0.541], ["O", 0.6679, 0.5664, 0.5283], ["La", 0.9871, 0.2423, 0.4843], ["O", 0.3932, 0.5777, 0.8946], ["O", 0.3617, 0.6866, 0.7832], ["Nb", 0.8662, 0.4175, 0.7924], ["O", 0.9855, 0.7258, 0.7305], ["O", 0.7295, 0.5048, 0.9534], ["O", 0.8794, 0.3639, 0.9884], ["Nb", 0.7992, 0.5631, 0.6327], ["O", 0.1936, 0.5597, 0.7077], ["La", 0.1634, 0.606, 0.905], ["O", 0.623, 0.1243, 0.9894], ["O", 0.0097, 0.9184, 0.5618], ["Nb", 0.5152, 0.1082, 0.8136], ["O", 0.2779, 0.4109, 0.7816], ["Nb", 0.1214, 0.0519, 0.7497], ["O", 0.8005, 0.0105, 0.6144], ["La", 0.4826, 0.7664, 0.4717], ["O", 0.6081, 0.4009, 0.893], ["O", 0.2296, 0.1922, 0.4465], ["O", 0.2743, 0.4738, 0.9572], ["O", 0.8373, 0.8358, 0.7885], ["Nb", 0.9819, 0.8903, 0.8331], ["O", 0.9966, 0.792, 0.9547], ["Nb", 0.4499, 0.7799, 0.9019], ["O", 0.778, 0.2858, 0.4513], ["O", 0.4016, 0.4748, 0.6451], ["O", 0.4824, 0.9485, 0.9083], ["O", 0.9665, 0.3095, 0.8303], ["La", 0.4973, 0.4849, 0.9482], ["O", 0.6202, 0.1248, 0.4219], ["La", 0.1461, 0.6325, 0.7739], ["O", 0.5528, 0.7542, 0.8592], ["O", 0.8185, 0.26, 0.9066], ["O", 0.1146, 0.6213, 0.4193], ["O", 0.4594, 0.2405, 0.7083], ["O", 0.7777, 0.9007, 0.7135], ["O", 0.0819, 0.9838, 0.8678], ["O", 0.1255, 0.6237, 0.9859], ["O", 0.2257, 0.3151, 0.7009], ["La", 0.6796, 0.8833, 0.6504], ["O", 0.7977, 0.4824, 0.8442], ["La", 0.4053, 0.8979, 0.7482], ["O", 0.3742, 0.373, 0.4219], ["O", 0.4796, 0.2675, 0.956], ["La", 0.2913, 0.0454, 0.885], ["O", 0.4583, 0.2544, 0.7893], ["O", 0.9686, 0.4407, 0.4452], ["O", 0.1617, 0.6245, 0.5575], ["La", 0.0474, 0.2992, 0.6626], ["O", 0.4654, 0.4908, 0.7213], ["Nb", 0.4992, 0.6094, 0.7629], ["O", 0.7755, 0.9955, 0.9542], ["O", 0.5591, 0.5238, 0.806], ["La", 0.0885, 0.8268, 0.5039], ["La", 0.6326, 0.1449, 0.9102], ["O", 0.2734, 0.6761, 0.6348], ["O", 0.4193, 0.5413, 0.5682], ["Nb", 0.9278, 0.0561, 0.579], ["Nb", 0.4005, 0.117, 0.668], ["O", 0.872, 0.4121, 0.5224], ["O", 0.7924, 0.2935, 0.7649], ["O", 0.0277, 0.1794, 0.6058], ["O", 0.686, 0.7162, 0.6057], ["O", 0.0388, 0.0016, 0.456], ["O", 0.0233, 0.1801, 0.9634], ["O", 0.8574, 0.8664, 0.8682], ["O", 0.2133, 0.014, 0.9519], ["O", 0.8429, 0.4244, 0.6622], ["O", 0.2843, 0.8026, 0.8922], ["O", 0.6778, 0.0934, 0.8333], ["Nb", 0.5785, 0.6311, 0.5671], ["Nb", 0.8253, 0.7406, 0.7353], ["O", 0.5716, 0.0336, 0.7633], ["O", 0.1781, 0.4154, 0.6119], ["O", 0.3879, 0.1564, 0.5255], ["O", 0.3681, 0.8702, 0.9877], ["Nb", 0.9967, 0.5112, 0.5407], ["La", 0.7287, 0.6932, 0.8309], ["O", 0.5291, 0.5468, 0.4488], ["O", 0.1507, 0.124, 0.5199], ["O", 0.4208, 0.7193, 0.7064]]}, "definitions": "The barrier for holes is the channel's valence edge less the insulator's, and that for electrons is the insulator's conduction edge less the channel's. By our own rule, the glass's valence edge passes over one filled level for every 20 anions, which in oxides usually puts it 0.2 to 0.7 eV under the highest, and with nitrogen can put it further. Its conduction edge passes over up to as many empty levels that are spread over fewer than ten atoms.", "run_times": ["r²SCAN and HSE06 on the channel's crystal in our DFT code (8 atoms): 26 s on 16 vCPUs (Intel Xeon).", "melt, quench and vibrations of the glass with PET-MAD, 6 runs (96 atoms): 1,830 to 2,358 s each on 4 vCPUs (AMD EPYC).", "r²SCAN relaxation of the glass in our DFT code, 6 runs (96 atoms): 200 to 916 s each on 16 vCPUs (AMD EPYC).", "levels of the glass in our DFT code, once with HSE06 and twice with dielectric-dependent PBE0, 6 runs (96 atoms): 263 to 400 s each on 16 vCPUs (AMD EPYC, Intel Xeon).", "melt and quench of the insulator on the channel with PET-MAD, 10 runs (212 atoms): 579 to 1,297 s each on 16 vCPUs (AMD EPYC, Intel Xeon).", "r²SCAN relaxation of the stack in our DFT code, 10 runs (212 atoms): 162 to 468 s each on 16 vCPUs (AMD EPYC, Intel Xeon)."]}